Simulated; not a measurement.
{"subject": "A step of wet etching: the In–N bond of [In(OH)₃–NH₂]⁻, attacked in water by HF₂⁻, with 3 further water molecules", "context": "The cluster is a free molecule that stands for one site of InN in an alkali, with no lattice to hold it. A metal starts with at most four neighbours here, fewer than it has in many solids, and so may react far more easily than its film. Its levels include its uptake of water, which is taken to be fast, so they aren't like for like with a nonmetal's. It can take up only the case's own few waters, which it shares with any second metal, so it may still have too few. The etchant is met in buffered and dilute HF. Clusters and etchants are crossed systematically, so this needn't be a workable etch, and one step's rate isn't a film's etch rate.", "cluster_smiles": "[OH][In-:1]([OH])([OH])[NH2:2]", "etchant_smiles": "[F-:3].F", "numbered_atoms": "1 is the centre, 2 leaves it, and 3 or an atom like it attacks. Protons on N, O, S and halogens are free to move, so the names are of the starting forms.", "total_charge": -2, "method": {"search": "A learned potential (OrbMol-v2), with a correction for the solvent that we fitted to DFT, searched at random for the complexes, intermediates and saddles, with protons passing directly or by way of the other molecules. It kept only paths on which the named etchant breaks the named bond, though a water may bind the centre too, and which leave the cluster's other bonds whole. So an attack by another of the molecules, on another bond or on a capping group may be faster. Most of that search ran on a quicker network that we taught to copy the potential, which then refined the lowest. A second search tried more of the waters on each metal, and other ways of sharing them and their protons, at the minima and saddles of the likelier paths, and a third did so again at those that then seemed to decide the barrier. DFT converged those that seemed clearly lower, and ωB97M-V chose among them. B3LYP-D4 binds each of a metal's ligands about 10 kJ/mol more weakly than ωB97M-V. That, and its liking for H₃O⁺, were then allowed for in choosing those forms, the paths and the side wells. All structures are closed shells, so no path by way of radicals, or of the solid's own electrons and holes, was searched.", "structures_and_vibrations": "B3LYP-D4 in PySCF, in a C-PCM continuum of water with SMD's radii (but at least 2 Å for metals), then converged the lowest candidates, followed each saddle downhill to both its ends by relaxations in short steps, and gave the vibrations, by differences of its forces. Its basis is def2-SVP on H to F, and def2-TZVP on heavier atoms without the main groups' f functions, with diffuse functions on N, chalcogens and halogens. Every structure, vibration and energy here is from DFT or beyond. ", "energies": "Final energies are single points by PySCF, in the def2-TZVPD basis with density fitting, in SMD's continuum of water at 25 °C, with SMD18's radii for Br and I and at least 2 Å for each metal. Elements past Kr have def2's scalar-relativistic core potentials, and there is no other relativity, no spin–orbit coupling and no counterpoise correction. The second continuum is C-PCM, with 1.2 times the van der Waals radii (1.32 Å for H, and at least 2.4 Å for metals) and no surface tensions. The values in a vacuum are on the same structures. There most ions with two or more negative charges don't bind their last electrons, which only the basis holds in. CCSD(T) is a composite estimate of its basis limit in a vacuum, with ωB97M-V's solvation energy added: Hartree–Fock in quadruple zeta, MP2's correlation extrapolated from triple and quadruple zeta (both by PySCF), and Psi4's DLPNO-CCSD(T) less its local MP2 in triple zeta, with its normal cut-offs, but for a tight one on pairs and looser ones on triples. The bases are jun-cc-pV(n+d)Z for H, B to F and Al to Cl, cc-pwCVnZ for the d block, and aug-cc-pwCVnZ less its highest diffuse shell for the heavier p block, with core potentials from Cu on. The d block's outer cores and the heavier p block's d shells are correlated, and other cores are frozen. On 14 small reactions of ours, the local approximation was 0.014 eV (0.6% of their mean size) from canonical CCSD(T) on average, and at most 0.04 eV (3%), and bound every complex a little too weakly.", "charges_and_bond_orders": "Charges, Wiberg's bond orders (both in intrinsic atomic orbitals) and frontier levels are ωB97M-V's in SMD. Atoms are numbered by their lines in that point's own structure, and angles are in degrees.", "free_energies": "A free energy adds to each method's energy the zero-point and thermal terms of a rigid rotor and harmonic oscillator, with Grimme's free-rotor entropy for soft modes, at 1 mol/L. Each state is the lowest arrangement that was found for it, with no symmetry number or entropy of conformers, so values are for one bond. Changes of conformer and of hydrogen bonds, the moves of protons away from an intermediate's centre or within the reactants' and products' complexes, and a metal's uptake of water are all taken to be fast.", "barriers_and_rates": "The barrier is the largest rise in free energy along the path, from the separate reactants, their complex, or any intermediate that is reached before that rise's top. B3LYP-D4, with estimated thermal terms, judges which minima off the path are so reached. But where such a minimum seemed deep enough to raise the barrier, and its way in lay within about 30 kJ/mol of that top, ωB97M-V at 25 °C settles it for all methods. Every method's barrier is along the path that is lowest by ωB97M-V, which needn't be its own lowest. Rates are Eyring's, with no tunnelling or recrossing. The continuum is that of pure water at 25 °C at every temperature, which is a rough stand-in for a hot or concentrated bath, and its own entropy is counted in the energy. Bringing molecules together costs a gas's entropy here, so a barrier from the separate reactants probably grows too fast with temperature, by roughly 15 kJ/mol in 100 K, and these rates give no reliable activation energy."}, "known_errors": "These calculations missed their check against measurements, in every method. On 31 measured rates of molecules in water, ωB97M-V's barriers are 13 kJ/mol (17%) off on average, which is over a hundredfold in rate. It orders 49 of 53 clearly different pairs of molecules' rates rightly, but its differences are about as far off as the measured ones are large. Against 19 etch rates of Si, Ge and their compounds, each taken as one site's barrier, it's 27 kJ/mol (30%) off, and orders only 16 of 21 clear pairs rightly, so it doesn't predict selectivities. Its 22 activation energies are 30 kJ/mol (51%) too low on average. No molecule tested an oxidation, fluoride's attack on Si, or any bond of Si or Ge but Si–O, and nothing tested HfO₂, ZrO₂, a low-k film or any III–V compound but AlN. For metals, ωB97M-V's barriers are 15 kJ/mol (29%) too low on average for eight exchanges on dissolved Al and Ga. Against nine etch rates of metals' oxides they are 44 (54%) too low, and order only 8 of 14 clear pairs rightly. In our own tests, three new searches in place of the one, with an earlier and less thorough way of following them up, moved 102 barriers by 4 kJ/mol (6%) on average, 13 of them by over 10, and by at most 26. Converging and vibrating the structures again in a triple-zeta basis on every atom moved 21 smaller cases' barriers by 1.2 kJ/mol (1.4%) on average, and by at most 4. The forces leave out the grid's response. Adding it, on a finer grid, moved 34 structures' free energies by 0.3 kJ/mol on average (0.4% of a typical barrier), and by at most 3.", "separate_reactants": {"about": "The zero of every level is the cluster alone at 1 mol/L, and the etchant together with its waters at 1 mol/L, each in the continuum. Its metal has taken up no more water there, so the other levels include any that it then binds. The etchant's waters are arranged as in a further search, for forms with fewer hydrogen bonds, whose softer vibrations lower the free energy. ", "cluster": {"centre": "In2", "centre's_charge": 1.53, "centre's_neighbours": [{"atoms": "In2–N1", "group": "NH₂, which leaves", "length_ang": 2.097, "bond_order": 0.7, "charge": -1.1, "hydrogen_bonds_accepted": 0}, {"atoms": "In2–O3", "group": "OH", "length_ang": 2.102, "bond_order": 0.52, "charge": -1.04, "hydrogen_bonds_accepted": 0, "angle_from_the_leaving_atom": 115}, {"atoms": "In2–O4", "group": "OH", "length_ang": 2.102, "bond_order": 0.51, "charge": -1.04, "hydrogen_bonds_accepted": 0, "angle_from_the_leaving_atom": 117}, {"atoms": "In2–O5", "group": "OH", "length_ang": 2.102, "bond_order": 0.52, "charge": -1.04, "hydrogen_bonds_accepted": 0, "angle_from_the_leaving_atom": 108}], "highest_filled_eV": -9.158, "lowest_empty_eV": 0.344}, "etchant_with_its_waters": {"molecules": "HF₂⁻ + 3 H₂O", "highest_filled_eV": -11.33, "imaginary_modes_counted_as_real_per_cm": ["52i"]}}, "mechanism": "binding first: the metal takes a new group, beside its waters or in place of one, and the bond breaks afterwards", "lowest_path_found": [{"point": "the reactants' complex", "molecules": "InH₁₀NO₅ + 2 F⁻ + H₂O", "free_energy_at_25_C_kJ_per_mol": {"ωB97M-V": -39.8, "PBE0-D3(BJ)": -33.3, "r²SCAN-D4": -55.4, "LC-ωPBE-D3(BJ)": -36.1, "ωB97M-V in C-PCM": -42.5}, "energy_without_thermal_terms_by_ωB97M-V_kJ_per_mol": -135.5, "centre": "In2", "centre's_charge": 1.52, "centre's_neighbours": [{"atoms": "In2–N5", "group": "NH₃, which leaves", "length_ang": 2.283, "bond_order": 0.33, "charge": -0.82, "hydrogen_bonds_accepted": 0}, {"atoms": "In2–O1", "group": "OH₂", "length_ang": 2.381, "bond_order": 0.23, "charge": -0.78, "hydrogen_bonds_accepted": 0, "angle_from_the_leaving_atom": 83}, {"atoms": "In2–O3", "group": "OH", "length_ang": 2.124, "bond_order": 0.5, "charge": -1.04, "hydrogen_bonds_accepted": 0, "angle_from_the_leaving_atom": 170}, {"atoms": "In2–O4", "group": "OH₂", "length_ang": 2.325, "bond_order": 0.27, "charge": -0.81, "hydrogen_bonds_accepted": 0, "angle_from_the_leaving_atom": 85}, {"atoms": "In2–O8", "group": "OH", "length_ang": 2.131, "bond_order": 0.49, "charge": -1.05, "hydrogen_bonds_accepted": 0, "angle_from_the_leaving_atom": 90}, {"atoms": "In2–O9", "group": "OH", "length_ang": 2.148, "bond_order": 0.45, "charge": -0.98, "hydrogen_bonds_accepted": 1, "angle_from_the_leaving_atom": 89}]}, {"point": "saddle 1", "what": "Between the two ends of its descents, In2–F6 forms.", "unstable_mode_per_cm": "85i", "that_mode_mostly_changes": ["In2–F6"], "free_energy_at_25_C_kJ_per_mol": {"ωB97M-V": -20.1, "PBE0-D3(BJ)": -23.3, "r²SCAN-D4": -33.9, "LC-ωPBE-D3(BJ)": -21.3, "ωB97M-V in C-PCM": -15.2}, "energy_without_thermal_terms_by_ωB97M-V_kJ_per_mol": -118.3, "centre": "In2", "centre's_charge": 1.58, "centre's_neighbours": [{"atoms": "In2–N5", "group": "NH₃, which leaves", "length_ang": 2.204, "bond_order": 0.4, "charge": -0.83, "hydrogen_bonds_accepted": 0}, {"atoms": "In2–O1", "group": "OH", "length_ang": 2.083, "bond_order": 0.54, "charge": -0.97, "hydrogen_bonds_accepted": 1, "angle_from_the_leaving_atom": 107}, {"atoms": "In2–O3", "group": "OH", "length_ang": 2.081, "bond_order": 0.56, "charge": -1.02, "hydrogen_bonds_accepted": 0, "angle_from_the_leaving_atom": 105}, {"atoms": "In2–O4", "group": "OH", "length_ang": 2.064, "bond_order": 0.56, "charge": -0.98, "hydrogen_bonds_accepted": 1, "angle_from_the_leaving_atom": 114}, {"atoms": "In2–F6", "group": "F", "length_ang": 2.922, "bond_order": 0.09, "charge": -0.72, "hydrogen_bonds_accepted": 3, "angle_from_the_leaving_atom": 74}]}, {"point": "intermediate 1", "what": "an intermediate with the bond whole, and a new group other than water on the metal", "molecules": "InH₆NO₃F⁻ + F⁻ + 3 H₂O", "free_energy_at_25_C_kJ_per_mol": {"ωB97M-V": -61.0, "PBE0-D3(BJ)": -58.4, "r²SCAN-D4": -74.9, "LC-ωPBE-D3(BJ)": -60.3, "ωB97M-V in C-PCM": -60.7}, "energy_without_thermal_terms_by_ωB97M-V_kJ_per_mol": -151.2, "centre": "In2", "centre's_charge": 1.56, "centre's_neighbours": [{"atoms": "In2–N5", "group": "NH₃, which leaves", "length_ang": 2.308, "bond_order": 0.31, "charge": -0.81, "hydrogen_bonds_accepted": 0}, {"atoms": "In2–O1", "group": "OH", "length_ang": 2.102, "bond_order": 0.5, "charge": -0.97, "hydrogen_bonds_accepted": 1, "angle_from_the_leaving_atom": 86}, {"atoms": "In2–O3", "group": "OH", "length_ang": 2.103, "bond_order": 0.5, "charge": -0.97, "hydrogen_bonds_accepted": 1, "angle_from_the_leaving_atom": 86}, {"atoms": "In2–F7", "group": "F", "length_ang": 2.149, "bond_order": 0.35, "charge": -0.71, "hydrogen_bonds_accepted": 1, "angle_from_the_leaving_atom": 170}, {"atoms": "In2–O10", "group": "OH", "length_ang": 2.09, "bond_order": 0.55, "charge": -1.02, "hydrogen_bonds_accepted": 0, "angle_from_the_leaving_atom": 93}]}, {"point": "saddle 2", "what": "Between the two ends of its descents, In2–F7 forms.", "unstable_mode_per_cm": "81i", "that_mode_mostly_changes": ["In2–F7"], "free_energy_at_25_C_kJ_per_mol": {"ωB97M-V": -46.0, "PBE0-D3(BJ)": -38.2, "r²SCAN-D4": -61.0, "LC-ωPBE-D3(BJ)": -40.3, "ωB97M-V in C-PCM": -45.6}, "energy_without_thermal_terms_by_ωB97M-V_kJ_per_mol": -143.3, "centre": "In2", "centre's_charge": 1.53, "centre's_neighbours": [{"atoms": "In2–N5", "group": "NH₃, which leaves", "length_ang": 2.286, "bond_order": 0.32, "charge": -0.81, "hydrogen_bonds_accepted": 0}, {"atoms": "In2–O1", "group": "OH", "length_ang": 2.122, "bond_order": 0.48, "charge": -0.97, "hydrogen_bonds_accepted": 1, "angle_from_the_leaving_atom": 88}, {"atoms": "In2–O3", "group": "OH", "length_ang": 2.117, "bond_order": 0.51, "charge": -1.04, "hydrogen_bonds_accepted": 0, "angle_from_the_leaving_atom": 101}, {"atoms": "In2–O4", "group": "OH", "length_ang": 2.118, "bond_order": 0.49, "charge": -0.97, "hydrogen_bonds_accepted": 1, "angle_from_the_leaving_atom": 88}, {"atoms": "In2–F6", "group": "F", "length_ang": 2.148, "bond_order": 0.35, "charge": -0.71, "hydrogen_bonds_accepted": 1, "angle_from_the_leaving_atom": 159}, {"atoms": "In2–F7", "group": "F", "length_ang": 2.96, "bond_order": 0.09, "charge": -0.69, "hydrogen_bonds_accepted": 3, "angle_from_the_leaving_atom": 71}]}, {"point": "intermediate 2", "what": "an intermediate with the bond whole, and a new group other than water on the metal", "molecules": "InH₆NO₃F₂²⁻ + 3 H₂O", "free_energy_at_25_C_kJ_per_mol": {"ωB97M-V": -65.6, "PBE0-D3(BJ)": -51.5, "r²SCAN-D4": -79.7, "LC-ωPBE-D3(BJ)": -56.6, "ωB97M-V in C-PCM": -66.8}, "energy_without_thermal_terms_by_ωB97M-V_kJ_per_mol": -159.1, "centre": "In2", "centre's_charge": 1.53, "centre's_neighbours": [{"atoms": "In2–N5", "group": "NH₃, which leaves", "length_ang": 2.311, "bond_order": 0.31, "charge": -0.81, "hydrogen_bonds_accepted": 0}, {"atoms": "In2–O1", "group": "OH", "length_ang": 2.185, "bond_order": 0.4, "charge": -0.94, "hydrogen_bonds_accepted": 2, "angle_from_the_leaving_atom": 84}, {"atoms": "In2–O3", "group": "OH", "length_ang": 2.165, "bond_order": 0.44, "charge": -0.99, "hydrogen_bonds_accepted": 1, "angle_from_the_leaving_atom": 91}, {"atoms": "In2–O4", "group": "OH", "length_ang": 2.13, "bond_order": 0.5, "charge": -1.04, "hydrogen_bonds_accepted": 0, "angle_from_the_leaving_atom": 174}, {"atoms": "In2–F6", "group": "F", "length_ang": 2.18, "bond_order": 0.33, "charge": -0.73, "hydrogen_bonds_accepted": 1, "angle_from_the_leaving_atom": 87}, {"atoms": "In2–F7", "group": "F", "length_ang": 2.211, "bond_order": 0.29, "charge": -0.7, "hydrogen_bonds_accepted": 2, "angle_from_the_leaving_atom": 84}]}, {"point": "saddle 3", "what": "Between the two ends of its descents, In2–N5 breaks.", "unstable_mode_per_cm": "116i", "that_mode_mostly_changes": ["In2–N5"], "free_energy_at_25_C_kJ_per_mol": {"ωB97M-V": -36.0, "PBE0-D3(BJ)": -23.0, "r²SCAN-D4": -49.8, "LC-ωPBE-D3(BJ)": -25.2, "ωB97M-V in C-PCM": -40.4}, "energy_without_thermal_terms_by_ωB97M-V_kJ_per_mol": -127.6, "centre": "In2", "centre's_charge": 1.53, "centre's_neighbours": [{"atoms": "In2–N5", "group": "NH₃, which leaves", "length_ang": 2.838, "bond_order": 0.13, "charge": -0.84, "hydrogen_bonds_accepted": 1}, {"atoms": "In2–O1", "group": "OH", "length_ang": 2.108, "bond_order": 0.48, "charge": -0.97, "hydrogen_bonds_accepted": 1, "angle_from_the_leaving_atom": 79}, {"atoms": "In2–O3", "group": "OH", "length_ang": 2.098, "bond_order": 0.53, "charge": -1.03, "hydrogen_bonds_accepted": 0, "angle_from_the_leaving_atom": 81}, {"atoms": "In2–O4", "group": "OH", "length_ang": 2.142, "bond_order": 0.46, "charge": -0.99, "hydrogen_bonds_accepted": 1, "angle_from_the_leaving_atom": 165}, {"atoms": "In2–F6", "group": "F", "length_ang": 2.165, "bond_order": 0.32, "charge": -0.72, "hydrogen_bonds_accepted": 2, "angle_from_the_leaving_atom": 70}, {"atoms": "In2–F7", "group": "F", "length_ang": 2.17, "bond_order": 0.33, "charge": -0.71, "hydrogen_bonds_accepted": 1, "angle_from_the_leaving_atom": 100}]}, {"point": "the products' complex", "molecules": "InH₃O₃F₂²⁻ + NH₃ + 3 H₂O", "free_energy_at_25_C_kJ_per_mol": {"ωB97M-V": -49.0, "PBE0-D3(BJ)": -44.7, "r²SCAN-D4": -64.5, "LC-ωPBE-D3(BJ)": -43.1, "ωB97M-V in C-PCM": -58.2}, "energy_without_thermal_terms_by_ωB97M-V_kJ_per_mol": -144.2, "centre": "In2", "centre's_charge": 1.57, "centre's_neighbours": [{"atoms": "In2–N5", "group": "NH₃, which leaves", "length_ang": 4.135, "bond_order": 0, "charge": -0.85, "hydrogen_bonds_accepted": 1}, {"atoms": "In2–O1", "group": "OH", "length_ang": 2.106, "bond_order": 0.48, "charge": -0.97, "hydrogen_bonds_accepted": 1}, {"atoms": "In2–O3", "group": "OH", "length_ang": 2.103, "bond_order": 0.49, "charge": -0.97, "hydrogen_bonds_accepted": 1}, {"atoms": "In2–O4", "group": "OH", "length_ang": 2.09, "bond_order": 0.55, "charge": -1.02, "hydrogen_bonds_accepted": 0}, {"atoms": "In2–F6", "group": "F", "length_ang": 2.163, "bond_order": 0.33, "charge": -0.71, "hydrogen_bonds_accepted": 1}, {"atoms": "In2–F7", "group": "F", "length_ang": 2.135, "bond_order": 0.36, "charge": -0.73, "hydrogen_bonds_accepted": 1}]}], "barrier": {"at_25_C_kJ_per_mol": {"ωB97M-V": 29.5, "PBE0-D3(BJ)": 35.4, "r²SCAN-D4": 29.9, "LC-ωPBE-D3(BJ)": 35.1, "ωB97M-V in C-PCM": 27.3}, "range_over_the_methods_kJ_per_mol": 8.1, "that_range_as_percent_of_ωB97M-V's_barrier": 27, "by_ωB97M-V_it_runs": "from intermediate 2 to saddle 3", "its_parts_by_ωB97M-V_kJ_per_mol": {"energy_in_a_vacuum": 32.0, "the_continuum": -0.5, "zero_point_energy": -2.0, "thermal_enthalpy": -1.0, "minus_T_times_entropy": 1.1}, "the_same_rise_by_the_structures'_B3LYP-D4_kJ_per_mol": 32.8}, "rates": [{"celsius": 25, "barrier_by_ωB97M-V_kJ_per_mol": 29.5, "log10_of_the_rate_per_second_with_1_mol_per_L_of_etchant": {"ωB97M-V": 7.6, "PBE0-D3(BJ)": 6.6, "r²SCAN-D4": 7.5, "LC-ωPBE-D3(BJ)": 6.7, "ωB97M-V in C-PCM": 8.0}}, {"celsius": 80, "barrier_by_ωB97M-V_kJ_per_mol": 29.5, "log10_of_the_rate_per_second_with_1_mol_per_L_of_etchant": {"ωB97M-V": 8.5, "PBE0-D3(BJ)": 7.6, "r²SCAN-D4": 8.4, "LC-ωPBE-D3(BJ)": 7.7, "ωB97M-V in C-PCM": 8.7}}], "another_path": {"mechanism": "binding first: the metal takes a new group, beside its waters or in place of one, and the bond breaks afterwards", "points": ["the reactants' complex", "saddle 1", "intermediate 1", {"point": "saddle 4", "what": "Between the two ends of its descents, In2–N5 breaks.", "unstable_mode_per_cm": "115i", "that_mode_mostly_changes": ["In2–N5"], "free_energy_at_25_C_kJ_per_mol": {"ωB97M-V": -25.9, "PBE0-D3(BJ)": -19.0, "r²SCAN-D4": -38.7, "LC-ωPBE-D3(BJ)": -20.7, "ωB97M-V in C-PCM": -35.0}, "energy_without_thermal_terms_by_ωB97M-V_kJ_per_mol": -113.6, "centre": "In2", "centre's_charge": 1.54, "centre's_neighbours": [{"atoms": "In2–N5", "group": "NH₃, which leaves", "length_ang": 3.106, "bond_order": 0.09, "charge": -0.84, "hydrogen_bonds_accepted": 1}, {"atoms": "In2–O1", "group": "OH", "length_ang": 2.108, "bond_order": 0.49, "charge": -0.97, "hydrogen_bonds_accepted": 1, "angle_from_the_leaving_atom": 173}, {"atoms": "In2–O3", "group": "OH", "length_ang": 2.09, "bond_order": 0.53, "charge": -1.03, "hydrogen_bonds_accepted": 0, "angle_from_the_leaving_atom": 76}, {"atoms": "In2–O4", "group": "OH", "length_ang": 2.09, "bond_order": 0.5, "charge": -0.98, "hydrogen_bonds_accepted": 1, "angle_from_the_leaving_atom": 67}, {"atoms": "In2–F7", "group": "F", "length_ang": 2.127, "bond_order": 0.38, "charge": -0.76, "hydrogen_bonds_accepted": 0, "angle_from_the_leaving_atom": 88}, {"atoms": "In2–O10", "group": "OH₂", "length_ang": 2.326, "bond_order": 0.25, "charge": -0.77, "hydrogen_bonds_accepted": 0, "angle_from_the_leaving_atom": 85}]}, "the products' complex"], "barrier_at_25_C_kJ_per_mol": {"ωB97M-V": 39.6, "PBE0-D3(BJ)": 39.4, "r²SCAN-D4": 41.1, "LC-ωPBE-D3(BJ)": 39.6, "ωB97M-V in C-PCM": 31.7}}, "net_reaction": {"about": "That bond's reaction with the neutral reagent, between separate molecules in the continuum with no explicit water, each at 1 mol/L but for water, which is pure. Against eight measured equilibria, ωB97M-V's net reactions are 28 kJ/mol (109%) too favourable for the four in which HF replaces a borate's OH, and 6 (47%) off on average for the rest. Against the NBS tables (Wagman et al., J. Phys. Chem. Ref. Data 11, Suppl. 2, 1982), ωB97M-V in SMD hydrates a lone HF 14 kJ/mol (43%) too weakly, and a water 4 kJ/mol (16%) too strongly, which by itself makes the side with HF too high.", "smiles": "F + [NH2][In-]([OH])([OH])[OH] >> N + [OH][In-]([OH])([OH])[F]", "free_energy_at_25_C_kJ_per_mol": {"ωB97M-V": -96.4, "PBE0-D3(BJ)": -94.2, "r²SCAN-D4": -100.1, "LC-ωPBE-D3(BJ)": -100.5, "CCSD(T)": -92.7, "ωB97M-V in C-PCM": -98.5}, "energy_without_thermal_terms_by_ωB97M-V_kJ_per_mol": -98.2}, "starts_in_the_search": 9644, "doubts": ["With a charge of -2, the continuum's errors are likely to be much larger than usual.", "Some of these results are doubtful; see the notes after them."], "series": ["[M(OH)₃–NH₂]⁻, in which what changes is the element M", "[In(OH)₃–NH₂]⁻ with each etchant"], "structures_ang": {"the separate cluster": ["N 1.996 -0.045 0.452", "In -0.051 -0.020 -0.004", "O -0.496 0.530 -1.984", "O -1.079 -1.846 0.162", "O -0.981 1.367 1.271", "H 2.135 -0.275 1.440", "H 2.468 -0.786 -0.073", "H -0.075 1.379 -2.183", "H -1.994 -1.724 -0.134", "H -1.923 1.421 1.052"], "the reactants' complex": ["O -0.758 0.015 2.335", "In -0.343 -0.906 0.179", "O -2.399 -1.425 0.050", "O -0.915 1.262 -0.434", "N 1.735 -0.030 0.528", "F 1.322 2.382 -0.908", "F -1.861 2.175 1.766", "O 0.267 -2.697 1.162", "O 0.240 -1.342 -1.843", "O 1.678 0.680 -2.907", "H -0.457 -3.338 1.128", "H -2.872 -0.712 -0.403", "H -1.320 1.707 0.371", "H 1.781 0.904 0.084", "H 1.955 0.074 1.520", "H -1.374 -0.559 2.815", "H 2.467 -0.612 0.113", "H -1.248 0.902 2.197", "H 1.139 -0.082 -2.556", "H -0.553 -1.540 -2.361", "H -0.068 1.772 -0.636", "H 1.584 1.369 -2.201"], "saddle 1": ["O -1.803 -2.303 -0.437", "In -1.371 -0.280 -0.193", "O -2.893 0.874 -1.020", "O -1.238 0.412 1.748", "N 0.407 0.169 -1.416", "F 0.921 -1.141 1.403", "F 1.578 2.423 -0.445", "O -0.330 2.977 1.279", "O 2.793 0.674 1.129", "O 0.756 -3.252 -0.113", "H -2.341 -2.413 -1.236", "H -3.106 0.540 -1.904", "H -0.423 -0.065 2.015", "H 1.091 -0.588 -1.336", "H 0.170 0.268 -2.406", "H 0.866 1.056 -1.094", "H 0.394 2.800 0.621", "H -0.677 2.076 1.497", "H 2.090 -0.022 1.234", "H 2.374 1.359 0.549", "H -0.184 -3.084 -0.363", "H 0.927 -2.478 0.488"], "intermediate 1": ["O -0.989 1.714 0.157", "In -0.598 0.263 -1.312", "O 0.508 -1.523 -1.228", "O -0.528 0.806 2.670", "N -2.327 -0.938 -0.368", "F 1.924 -0.070 2.317", "F 1.192 1.320 -1.858", "O 2.859 1.303 0.276", "O 0.982 -2.312 1.324", "O -1.641 0.553 -3.100", "H -0.734 1.147 1.760", "H 1.386 -1.360 -1.602", "H 0.405 0.476 2.585", "H -3.186 -0.388 -0.292", "H -2.553 -1.781 -0.902", "H 2.458 0.773 1.015", "H 2.221 1.277 -0.472", "H -2.079 -1.240 0.578", "H 1.355 -1.485 1.729", "H 0.798 -2.049 0.384", "H -1.097 1.073 -3.710", "H -0.357 2.440 0.051"], "saddle 2": ["O -0.589 2.082 -0.619", "In 0.904 0.581 -0.487", "O 2.298 1.327 -1.895", "O 1.988 -1.162 0.036", "N -0.400 -0.729 -1.832", "F 1.628 1.522 1.303", "F -1.178 -0.734 1.155", "O 0.063 -2.965 0.604", "O -0.019 0.499 3.145", "O -2.883 0.737 -0.169", "H -0.413 2.754 0.056", "H 1.964 2.162 -2.255", "H 2.545 -0.963 0.803", "H -0.362 -1.703 -1.519", "H -1.377 -0.430 -1.775", "H -0.120 -0.704 -2.816", "H -0.541 -2.220 0.855", "H 0.879 -2.442 0.386", "H 0.657 0.953 2.591", "H -0.524 -0.011 2.457", "H -2.144 1.361 -0.399", "H -2.374 0.083 0.375"], "intermediate 2": ["O 1.976 -0.384 -0.109", "In 0.110 0.745 -0.258", "O -1.815 1.734 -0.280", "O 1.019 2.069 -1.657", "N -0.707 -0.871 1.177", "F 0.590 1.919 1.516", "F -0.642 -0.615 -1.830", "O 1.047 -2.627 -1.272", "O 2.411 0.225 2.484", "O -3.241 -0.336 -1.198", "H 2.644 0.040 -0.668", "H -1.949 2.138 0.590", "H 0.373 2.749 -1.896", "H -0.581 -0.620 2.160", "H -0.233 -1.765 1.027", "H 0.297 -2.093 -1.615", "H 1.543 -1.907 -0.796", "H -1.706 -1.028 1.025", "H 1.753 0.948 2.366", "H 2.404 -0.138 1.558", "H -2.394 -0.678 -1.558", "H -2.897 0.494 -0.765"], "saddle 3": ["O 1.547 -0.628 -0.108", "In -0.265 0.414 -0.385", "O -2.316 0.757 -0.661", "O 0.505 2.411 -0.311", "N -1.241 -2.172 0.260", "F -0.610 0.247 1.746", "F -0.020 0.191 -2.530", "O 0.866 2.407 2.347", "O 3.056 0.666 1.713", "O -1.035 -2.225 -2.754", "H 1.977 -0.711 -0.972", "H -2.499 0.691 -1.610", "H -0.179 3.023 -0.621", "H -0.649 -3.001 0.350", "H -2.208 -2.500 0.189", "H 0.292 1.609 2.398", "H 0.789 2.601 1.371", "H -1.172 -1.666 1.149", "H 2.406 1.327 2.032", "H 2.545 0.169 1.017", "H -0.637 -1.322 -2.833", "H -1.152 -2.291 -1.786"], "the products' complex": ["O 0.555 -1.355 -1.161", "In 0.629 0.737 -1.396", "O 0.257 1.931 0.295", "O 1.081 1.600 -3.245", "N -2.967 -0.549 0.189", "F 2.732 0.673 -0.890", "F -1.444 0.803 -1.899", "O 3.047 -0.339 1.545", "O 0.596 -1.715 1.510", "O -1.143 0.397 2.045", "H -0.298 -1.672 -1.494", "H 1.108 2.146 0.706", "H 2.044 1.691 -3.309", "H -2.536 -0.114 -0.640", "H -3.952 -0.278 0.205", "H 2.211 -0.852 1.628", "H 2.977 0.058 0.643", "H -2.943 -1.561 0.050", "H 0.563 -1.642 0.515", "H -0.023 -1.005 1.807", "H -1.869 0.047 1.450", "H -0.627 1.002 1.445"], "saddle 4": ["O 0.530 2.380 0.273", "In 1.030 0.439 -0.379", "O 1.243 0.445 -2.457", "O 0.792 -0.851 1.249", "N 1.477 -2.549 -1.096", "F -2.986 0.446 0.716", "F 3.131 0.619 -0.102", "O -1.585 -0.908 2.528", "O -1.920 2.801 1.341", "O -1.180 0.019 -0.969", "H 1.514 -3.491 -0.699", "H 2.180 0.589 -2.656", "H 0.981 -1.698 0.805", "H 2.374 -2.396 -1.561", "H 0.768 -2.572 -1.831", "H 1.246 2.730 0.824", "H -2.167 -0.416 1.899", "H -0.702 -0.909 2.068", "H -1.005 2.670 0.973", "H -2.374 1.946 1.139", "H -1.425 0.501 -1.773", "H -1.922 0.202 -0.292"]}, "notes_on_the_results": {"doubts": ["Another path's highest level is nearly as low, and its barrier differs by over 10 kJ/mol. Which of the two is taken is uncertain."]}, "run_times": ["search by a learned potential (OrbMol-v2) plus a model of solvation, 5 runs (12 to 22 atoms): 138 to 1,227 s each on 16 vCPUs (AMD EPYC, Intel Xeon).", "convergence of saddles, with the descents to their ends, by B3LYP-D4 in C-PCM water, in PySCF, 6 runs (22 atoms): 365 to 618 s each on 8 vCPUs (AMD EPYC, Intel Xeon).", "relaxation of the lowest candidates by B3LYP-D4 in C-PCM water, in PySCF, 7 runs (22 atoms): 70 to 364 s each on 8 vCPUs (AMD EPYC, Intel Xeon).", "vibrations by B3LYP-D4 in C-PCM water, in PySCF, 9 runs (22 atoms): 386 to 657 s each on 16 vCPUs (AMD EPYC, Intel Xeon).", "def2-TZVPD single points in PySCF, in four functionals in SMD water, and in ωB97M-V also in C-PCM and a vacuum, 19 runs (2 to 22 atoms): 11 to 945 s each on 4 vCPUs (AMD EPYC, Intel Xeon).", "search by a learned potential (OrbMol-v2) plus a model of solvation, 4 runs (2 to 10 atoms): 11 to 304 s each on 4 vCPUs (AMD EPYC, Intel Xeon).", "relaxation of the lowest candidates by B3LYP-D4 in C-PCM water, in PySCF, 8 runs (2 to 12 atoms): 12 to 167 s each on 4 vCPUs (AMD EPYC, Intel Xeon).", "vibrations by B3LYP-D4 in C-PCM water, in PySCF, 7 runs (2 to 12 atoms): 7 to 189 s each on 4 vCPUs (AMD EPYC, Intel Xeon)."]}